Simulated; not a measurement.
{"material": "amorphous SiO₂/largely crystalline HfO₂ with an oxide layer of 75% Mg and 25% La", "family": "dipole layers between amorphous silica and largely crystalline hafnia", "design": {"dopant": "La", "codopant": "Mg", "share": 75}, "added_cations_1e14_per_cm2": {"La": 1.81, "Mg": 5.44}, "method": "Learned potentials made this structure. NEP89 quenched the two films, and PET-MAD relaxed them, and then, with every mass set to 25 u, melted the middle of the stack at 5000 K, held it at 3200 K for 4.5 ps, cooled it to 1400 K in 9 ps and then to 100 K, and relaxed it. r²SCAN at 500 eV (PAW, Γ point, dipole correction) then relaxed it for up to 12 steps, towards 0.12 eV/Å. Atoms tagged 0 stayed where the potentials put them, and those tagged 2 moved as one body. The undoped stacks' and crystalline oxides' values were calculated beforehand in the DFT code, with the same PAW files. A threshold shift is the vacuum step of a blank, which is the same stack with a layer of HfO₂, less this stack's.", "check_against_measurements": "This method missed its check: for six elements, differences between mean shifts were 0.32 V off, where 0.25 was allowed and predicting no change gives 0.44. That supports a large change's direction, and not its size. The other quantities are unchecked.", "limits": "There is no silicon channel, gate metal or fixed charge, and the layer was put at the interface by hand. The potentials have no explicit long-range electrostatics. PET-MAD's energies favour large dipoles more than r²SCAN's do, so it probably exaggerates differences between layers. The slab's free faces can set its gap. The melt's height is fixed by an assumed volume for each oxide, which the added thickness mostly repeats.", "note": "This is one small glass. Its step scatters from glass to glass by 0.6 to 1.2 V, depending on the layer, so only the mean of many is a prediction. A state's shares are as the DFT code divides it among the atoms, and another division would give other shares.", "zero_of_the_shifts": "The blank only adds HfO₂ to HfO₂, which should shift nothing, yet its vacuum step lies 0.26 ± 0.05 V from that of the stack with no layer, for an unknown cause. So the zero of these shifts is unsure by about that much, and those from the blank were mostly more negative than the measured ones.", "threshold_shift_of_all_cells_V": {"mean": -0.414, "standard_error": 0.083, "cells": 127, "mean_from_the_stack_with_no_layer": -0.152}, "r2SCAN": {"vacuum_step_hafnia_less_silica_eV": -1.489, "slab_gap_eV": 4.32, "highest_filled_state_shares": {"Si": 0.0, "O": 0.94, "Hf": 0.04, "Mg": 0.01, "La": 0.01}, "lowest_empty_state_shares": {"Si": 0.0, "O": 0.4, "Hf": 0.6, "Mg": 0.0, "La": 0.0}, "threshold_shift_V": -0.116, "largest_force_left_eV_per_angstrom": 0.086, "dopants": {"La": {"effective_coordination_number": 4.47, "oxygen_bond_angstrom": 2.39, "share_of_its_oxygens_on_Si": 0.5, "share_of_its_oxygens_on_Hf": 0.7}, "Mg": {"effective_coordination_number": 4.54, "oxygen_bond_angstrom": 2.058, "share_of_its_oxygens_on_Si": 0.43, "share_of_its_oxygens_on_Hf": 0.75}}, "Si_O_Si_bridges": 41, "oxygens_on_one_Si": 14, "O_O_bonds": 0}, "structure_from_the_learned_potentials": {"cell_angstrom": [10.5, 10.5, 29.0], "elements": "Si Si O O Si O O Si O Si Si Si O O O O Si Si O O O O Si O O O O O Si O Si O O O O O Si O Si O Si O O O O O O O O O Si O Si Si Si Si O Si O O O O O Si Si O O O O O O Si O Hf O Hf O O O O O O O O O Hf O Hf Hf O O O O O O Hf Hf O Hf Hf O O O O O O Hf Hf O Hf Hf Hf O O Hf O Hf O O Hf O Hf O O Hf Hf O Hf O O O O O O Hf O O O O Hf O Hf O O O Mg O Mg O Mg La O O Mg Mg O O O O Mg La", "tags": "01100001000110100010110101011010010101101011100000010111000111101101010122212111112121121221121211112112222111212221222222221211222111221122111111111111111111111", "positions_angstrom": [[4.136, 7.156, 6.569], [9.134, 10.343, 13.245], [6.903, 4.994, 18.804], [8.192, 3.64, 8.887], [0.783, 10.255, 6.221], [3.46, 0.611, 9.253], [5.888, 6.121, 8.787], [4.49, 6.126, 11.867], [10.328, 5.417, 8.166], [1.398, 2.364, 6.714], [1.23, 7.497, 6.14], [7.473, 9.885, 14.913], [9.857, 1.118, 13.902], [1.045, 3.868, 6.29], [3.76, 2.327, 10.882], [9.166, 0.664, 9.086], [3.33, 0.616, 7.645], [4.938, 7.411, 9.184], [10.396, 9.008, 18.004], [4.761, 0.127, 7.106], [3.409, 9.292, 14.107], [9.575, 9.674, 11.833], [5.347, 4.935, 7.765], [2.74, 0.086, 11.921], [4.253, 4.158, 8.674], [5.53, 6.697, 12.916], [7.31, 9.97, 7.322], [1.246, 6.508, 10.191], [9.084, 8.218, 11.122], [4.71, 5.647, 6.45], [8.318, 3.374, 10.506], [0.608, 2.029, 8.095], [0.932, 1.259, 5.585], [1.169, 1.084, 10.359], [3.703, 7.352, 8.128], [4.798, 4.699, 11.193], [5.804, 9.42, 7.39], [7.171, 2.519, 11.189], [9.452, 5.518, 12.42], [8.168, 1.87, 6.94], [10.419, 1.628, 9.519], [9.794, 10.191, 6.817], [7.471, 0.255, 13.425], [4.259, 1.399, 13.713], [2.881, 6.077, 12.274], [0.265, 6.257, 5.696], [1.03, 7.616, 7.769], [5.348, 8.243, 6.322], [2.071, 10.156, 7.239], [5.714, 8.797, 8.894], [7.937, 3.423, 7.314], [9.82, 2.715, 10.537], [8.584, 0.428, 7.564], [2.746, 1.028, 10.625], [3.84, 3.803, 10.217], [1.679, 5.438, 11.293], [6.418, 3.913, 7.137], [10.377, 4.962, 6.603], [2.784, 7.264, 5.712], [4.533, 7.36, 10.744], [9.686, 7.111, 12.18], [8.567, 4.821, 11.272], [5.112, 4.173, 15.62], [0.256, 6.779, 8.934], [3.896, 10.453, 13.063], [7.528, 8.186, 11.073], [2.973, 2.084, 7.016], [9.676, 7.794, 9.634], [0.846, 8.879, 5.37], [2.294, 4.247, 10.423], [8.918, 4.305, 6.359], [4.108, 5.364, 16.074], [3.58, 0.282, 23.566], [10.199, 7.28, 22.103], [6.066, 2.031, 21.803], [8.575, 5.738, 19.555], [6.063, 5.53, 21.81], [9.667, 3.759, 19.866], [4.861, 0.328, 19.962], [7.233, 6.129, 16.302], [0.12, 6.676, 15.931], [5.215, 10.124, 12.187], [0.814, 9.028, 21.81], [9.723, 1.873, 17.946], [0.812, 5.531, 21.816], [0.866, 7.256, 17.867], [8.899, 9.169, 14.421], [2.286, 2.031, 23.195], [9.669, 1.826, 15.846], [8.828, 3.779, 23.571], [8.789, 2.036, 21.607], [2.345, 8.099, 16.547], [10.051, 0.299, 20.012], [3.542, 2.038, 21.611], [7.734, 0.412, 16.128], [10.199, 3.78, 22.1], [3.644, 1.944, 19.37], [6.259, 8.821, 15.042], [0.4, 3.743, 18.187], [8.504, 1.698, 19.506], [6.064, 9.029, 21.807], [7.647, 10.4, 19.074], [7.697, 7.514, 19.108], [3.54, 9.028, 21.614], [3.577, 3.78, 23.569], [8.786, 5.529, 21.614], [2.285, 5.529, 23.199], [3.801, 9.058, 19.437], [5.083, 8.682, 17.863], [9.014, 9.001, 19.474], [2.285, 9.029, 23.198], [8.991, 5.263, 15.908], [8.828, 0.283, 23.561], [8.826, 7.28, 23.573], [7.534, 9.029, 23.195], [10.11, 7.204, 19.972], [10.202, 0.281, 22.094], [6.387, 3.779, 23.62], [3.537, 5.529, 21.613], [7.536, 2.031, 23.191], [3.576, 7.279, 23.568], [4.952, 0.281, 22.096], [6.389, 0.282, 23.621], [1.137, 3.779, 23.627], [3.458, 5.659, 19.493], [7.534, 5.529, 23.198], [4.504, 5.578, 17.682], [6.296, 3.773, 17.339], [1.139, 0.281, 23.621], [1.136, 7.282, 23.63], [6.386, 7.281, 23.623], [2.644, 0.033, 18.787], [2.41, 7.574, 19.215], [2.617, 4.985, 15.63], [4.948, 3.78, 22.095], [8.788, 9.026, 21.613], [4.318, 3.839, 19.994], [1.705, 5.272, 18.532], [0.814, 2.032, 21.807], [4.949, 7.278, 22.097], [6.904, 2.227, 18.459], [4.204, 8.914, 16.016], [0.98, 1.113, 16.225], [9.698, 5.56, 17.917], [4.497, 2.564, 17.669], [6.24, 0.396, 17.705], [7.975, 3.446, 16.221], [6.153, 1.385, 12.355], [0.007, 3.683, 16.149], [6.08, 6.911, 18.215], [3.219, 2.078, 15.746], [4.59, 0.294, 16.358], [0.544, 5.014, 12.36], [0.824, 0.447, 18.191], [5.935, 8.434, 11.902], [8.893, 5.302, 13.904], [1.813, 2.489, 18.746], [4.826, 7.146, 19.982], [4.442, 6.823, 15.397], [6.304, 6.805, 14.729], [1.801, 6.966, 14.562]]}, "structure_after_r2SCAN": {"cell_angstrom": [10.5, 10.5, 29.0], "elements": "Si Si O O Si O O Si O Si Si Si O O O O Si Si O O O O Si O O O O O Si O Si O O O O O Si O Si O Si O O O O O O O O O Si O Si Si Si Si O Si O O O O O Si Si O O O O O O Si O Hf O Hf O O O O O O O O O Hf O Hf Hf O O O O O O Hf Hf O Hf Hf O O O O O O Hf Hf O Hf Hf Hf O O Hf O Hf O O Hf O Hf O O Hf Hf O Hf O O O O O O Hf O O O O Hf O Hf O O O Mg O Mg O Mg La O O Mg Mg O O O O Mg La", "tags": "01100001000110100010110101011010010101101011100000010111000111101101010122212111112121121221121211112112222111212221222222221211222111221122111111111111111111111", "positions_angstrom": [[4.136, 7.156, 6.569], [9.354, 10.395, 13.054], [7.296, 4.804, 18.731], [8.192, 3.64, 8.887], [0.783, 10.255, 6.221], [3.46, 0.611, 9.253], [5.888, 6.121, 8.787], [4.59, 6.072, 11.817], [10.328, 5.417, 8.166], [1.398, 2.364, 6.714], [1.23, 7.497, 6.14], [7.806, 9.789, 14.761], [10.068, 1.191, 13.664], [1.045, 3.868, 6.29], [3.725, 2.321, 10.885], [9.166, 0.664, 9.086], [3.33, 0.616, 7.645], [4.938, 7.411, 9.184], [10.804, 8.82, 17.846], [4.761, 0.127, 7.106], [3.745, 9.131, 13.952], [9.709, 9.738, 11.622], [5.347, 4.935, 7.765], [2.813, 0.045, 11.915], [4.253, 4.158, 8.674], [5.688, 6.572, 12.837], [7.31, 9.97, 7.322], [1.241, 6.522, 10.202], [9.12, 8.283, 11.022], [4.71, 5.647, 6.45], [8.38, 3.416, 10.499], [0.608, 2.029, 8.095], [0.932, 1.259, 5.585], [1.172, 1.042, 10.366], [3.703, 7.352, 8.128], [4.838, 4.64, 11.152], [5.804, 9.42, 7.39], [7.254, 2.579, 11.228], [9.483, 5.632, 12.373], [8.168, 1.87, 6.94], [10.434, 1.612, 9.518], [9.794, 10.191, 6.817], [7.685, 0.203, 13.312], [4.463, 1.308, 13.614], [2.968, 6.044, 12.23], [0.265, 6.257, 5.696], [1.03, 7.616, 7.769], [5.348, 8.243, 6.322], [2.071, 10.156, 7.239], [5.714, 8.797, 8.894], [7.937, 3.423, 7.314], [9.872, 2.74, 10.512], [8.584, 0.428, 7.564], [2.75, 1.006, 10.63], [3.831, 3.78, 10.203], [1.708, 5.454, 11.294], [6.418, 3.913, 7.137], [10.377, 4.962, 6.603], [2.784, 7.264, 5.712], [4.569, 7.342, 10.748], [9.735, 7.198, 12.091], [8.656, 4.885, 11.216], [5.441, 3.949, 15.515], [0.256, 6.779, 8.934], [4.074, 10.381, 12.939], [7.568, 8.262, 11.039], [2.973, 2.084, 7.016], [9.663, 7.806, 9.546], [0.846, 8.879, 5.37], [2.291, 4.255, 10.418], [8.918, 4.305, 6.359], [4.501, 5.209, 15.931], [4.015, 0.073, 23.406], [10.635, 7.07, 21.943], [6.501, 1.821, 21.643], [8.979, 5.542, 19.414], [6.498, 5.32, 21.65], [10.148, 3.55, 19.715], [5.289, 0.125, 19.793], [7.573, 5.935, 16.294], [0.427, 6.545, 15.81], [5.352, 10.12, 11.99], [1.25, 8.819, 21.65], [10.169, 1.705, 17.768], [1.247, 5.322, 21.656], [1.268, 7.061, 17.777], [9.274, 9.214, 14.233], [2.722, 1.822, 23.035], [10.03, 1.697, 15.664], [9.263, 3.57, 23.411], [9.224, 1.826, 21.447], [2.772, 7.929, 16.442], [10.493, 0.096, 19.853], [3.977, 1.828, 21.451], [8.061, 0.292, 15.994], [10.634, 3.571, 21.94], [4.05, 1.733, 19.236], [6.673, 8.629, 14.818], [0.818, 3.562, 17.988], [8.981, 1.518, 19.35], [6.5, 8.82, 21.647], [8.086, 10.235, 18.888], [8.113, 7.319, 18.989], [3.975, 8.819, 21.454], [4.013, 3.57, 23.409], [9.221, 5.32, 21.454], [2.721, 5.32, 23.039], [4.218, 8.86, 19.274], [5.473, 8.477, 17.7], [9.416, 8.822, 19.309], [2.72, 8.819, 23.038], [9.329, 5.132, 15.802], [9.263, 0.073, 23.401], [9.262, 7.071, 23.413], [7.97, 8.819, 23.035], [10.547, 7.008, 19.796], [10.638, 0.071, 21.934], [6.822, 3.569, 23.46], [3.972, 5.32, 21.453], [7.972, 1.822, 23.031], [4.012, 7.07, 23.408], [5.388, 0.071, 21.936], [6.824, 0.073, 23.461], [1.572, 3.569, 23.467], [3.868, 5.465, 19.345], [7.97, 5.319, 23.038], [4.901, 5.341, 17.552], [6.691, 3.616, 17.232], [1.575, 0.072, 23.461], [1.572, 7.073, 23.47], [6.822, 7.071, 23.463], [3.032, -0.157, 18.668], [2.82, 7.377, 19.094], [2.994, 4.921, 15.488], [5.384, 3.57, 21.935], [9.224, 8.817, 21.452], [4.716, 3.629, 19.833], [2.106, 5.088, 18.395], [1.25, 1.822, 21.647], [5.384, 7.068, 21.937], [7.414, 2.115, 18.341], [4.648, 8.714, 15.843], [1.321, 0.918, 15.976], [10.081, 5.344, 17.768], [5.04, 2.243, 17.578], [6.609, 0.338, 17.579], [8.354, 3.309, 16.067], [6.304, 1.339, 12.329], [0.376, 3.547, 15.955], [6.503, 6.724, 18.053], [3.596, 1.94, 15.704], [4.998, 0.097, 16.154], [0.577, 5.105, 12.409], [1.236, 0.234, 17.954], [6.044, 8.385, 12.013], [8.794, 5.499, 13.832], [2.325, 2.321, 18.34], [5.24, 6.948, 19.826], [4.948, 6.65, 15.32], [6.81, 6.533, 14.536], [2.109, 6.93, 14.477]]}, "run_times": ["melt and quench of 2 cells with the learned potential PET-MAD, 64 runs (161 atoms): 1,964 to 5,217 s each on 4 vCPUs (AMD EPYC, Intel Xeon).", "r²SCAN relaxation, 127 runs (161 atoms): 102 to 968 s each on 16 vCPUs (AMD EPYC, Intel Xeon).", "HSE06 single point, 4 runs (161 atoms): 380 to 702 s each on 16 vCPUs (AMD EPYC, Intel Xeon)."]}